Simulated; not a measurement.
{"material": "amorphous SiO₂/largely crystalline HfO₂ with an oxide layer of 50% La and 50% Mo", "family": "dipole layers between amorphous silica and largely crystalline hafnia", "design": {"dopant": "La", "codopant": "Mo", "share": 50}, "added_cations_1e14_per_cm2": {"La": 3.63, "Mo": 3.63}, "method": "Learned potentials made this structure. NEP89 quenched the two films, and PET-MAD relaxed them, and then, with every mass set to 25 u, melted the middle of the stack at 5000 K, held it at 3200 K for 4.5 ps, cooled it to 1400 K in 9 ps and then to 100 K, and relaxed it. r²SCAN at 500 eV (PAW, Γ point, dipole correction) then relaxed it for up to 12 steps, towards 0.12 eV/Å. Atoms tagged 0 stayed where the potentials put them, and those tagged 2 moved as one body. The undoped stacks' and crystalline oxides' values were calculated beforehand in the DFT code, with the same PAW files. A threshold shift is the vacuum step of a blank, which is the same stack with a layer of HfO₂, less this stack's.", "check_against_measurements": "This method missed its check: for six elements, differences between mean shifts were 0.32 V off, where 0.25 was allowed and predicting no change gives 0.44. That supports a large change's direction, and not its size. The other quantities are unchecked. No measured shift was compared for Mo.", "limits": "There is no silicon channel, gate metal or fixed charge, and the layer was put at the interface by hand. The potentials have no explicit long-range electrostatics. PET-MAD's energies favour large dipoles more than r²SCAN's do, so it probably exaggerates differences between layers. The slab's free faces can set its gap. The melt's height is fixed by an assumed volume for each oxide, which the added thickness mostly repeats.", "note": "This is one small glass. Its step scatters from glass to glass by 0.6 to 1.2 V, depending on the layer, so only the mean of many is a prediction. A state's shares are as the DFT code divides it among the atoms, and another division would give other shares.", "zero_of_the_shifts": "The blank only adds HfO₂ to HfO₂, which should shift nothing, yet its vacuum step lies 0.26 ± 0.05 V from that of the stack with no layer, for an unknown cause. So the zero of these shifts is unsure by about that much, and those from the blank were mostly more negative than the measured ones.", "threshold_shift_of_all_cells_V": {"mean": -0.446, "standard_error": 0.066, "cells": 127, "mean_from_the_stack_with_no_layer": -0.179}, "r2SCAN": {"vacuum_step_hafnia_less_silica_eV": -1.808, "slab_gap_eV": 2.917, "highest_filled_state_shares": {"Si": 0.02, "O": 0.93, "Hf": 0.02, "Mo": 0.0, "La": 0.03}, "lowest_empty_state_shares": {"Si": 0.0, "O": 0.38, "Hf": 0.06, "Mo": 0.55, "La": 0.0}, "threshold_shift_V": -0.214, "largest_force_left_eV_per_angstrom": 0.107, "dopants": {"La": {"effective_coordination_number": 4.97, "oxygen_bond_angstrom": 2.387, "share_of_its_oxygens_on_Si": 0.47, "share_of_its_oxygens_on_Hf": 0.32}, "Mo": {"effective_coordination_number": 4.1, "oxygen_bond_angstrom": 1.802, "share_of_its_oxygens_on_Si": 0.11, "share_of_its_oxygens_on_Hf": 0.44}}, "Si_O_Si_bridges": 41, "oxygens_on_one_Si": 14, "O_O_bonds": 0}, "structure_from_the_learned_potentials": {"cell_angstrom": [10.5, 10.5, 30.0], "elements": "Si O Si O Si O Si Si O O O Si O Si O O O Si O O O O Si O Si O O O O Si O O O O O O Si Si Si Si Si O O O O O Si O O O O O O O O O Si O O O Si Si O O O Si O Si O O Si Si O O Hf Hf O O Hf O Hf O O O O Hf Hf O Hf O Hf O O Hf O O O O O Hf O Hf O O O O Hf O O O O Hf O O Hf O O Hf Hf O O Hf O Hf Hf O Hf O O O Hf O O O Hf O O O O O O Hf Hf O O Mo La O Mo O O Mo La O La O O O O O O Mo O O La O O O O O", "tags": "01010000111111011111110110011001001011101000011110000010000101001101001012122112212112211222111221112121111122121111221112221212122122122212122211111111111111111111111111", "positions_angstrom": [[3.743, 9.258, 7.179], [6.574, 0.514, 12.416], [0.996, 9.025, 6.338], [4.477, 1.166, 10.76], [5.669, 6.847, 7.345], [3.729, 0.395, 7.392], [1.188, 6.043, 6.018], [9.689, 3.949, 5.787], [9.924, 8.671, 11.953], [1.219, 9.788, 10.319], [6.419, 4.312, 12.914], [8.734, 1.11, 9.227], [1.51, 7.277, 9.97], [1.482, 3.818, 10.642], [6.398, 7.084, 8.77], [8.838, 6.876, 13.475], [4.099, 3.485, 16.266], [5.837, 4.91, 11.483], [0.36, 4.362, 9.623], [9.049, 10.166, 9.935], [4.926, 3.74, 10.841], [0.77, 6.496, 15.567], [3.985, 4.706, 6.14], [10.244, 0.646, 12.086], [4.381, 5.139, 16.422], [5.349, 4.508, 5.214], [6.988, 3.467, 7.047], [8.959, 2.199, 10.412], [2.162, 9.574, 14.98], [10.188, 5.199, 8.452], [9.614, 4.097, 7.414], [0.683, 2.994, 11.747], [8.946, 6.193, 8.737], [3.477, 3.138, 6.378], [1.859, 7.39, 12.657], [4.702, 2.614, 8.46], [4.887, 0.722, 12.273], [9.137, 7.229, 11.946], [4.201, 2.593, 10.005], [4.295, 1.884, 7.075], [9.773, 2.198, 11.86], [2.595, 9.152, 6.03], [4.532, 5.652, 7.39], [8.241, 4.316, 5.081], [0.747, 9.041, 7.948], [2.605, 2.898, 9.95], [1.368, 6.526, 11.399], [7.979, 7.433, 10.855], [4.992, 6.227, 11.8], [8.18, 1.117, 6.043], [0.695, 7.567, 5.671], [9.844, 1.242, 8.052], [0.072, 10.287, 5.849], [0.232, 5.026, 5.2], [1.104, 5.024, 17.812], [2.716, 5.594, 5.614], [6.854, 4.629, 5.896], [5.634, 1.477, 6.263], [7.288, 1.22, 8.454], [4.484, 9.755, 12.798], [9.772, 1.103, 6.401], [10.252, 9.959, 11.01], [5.046, 8.304, 6.842], [3.22, 8.6, 8.572], [7.074, 5.1, 10.416], [7.593, 6.423, 9.64], [6.85, 6.189, 6.406], [1.709, 8.683, 9.209], [0.929, 5.877, 7.629], [10.278, 2.436, 5.603], [1.519, 6.345, 16.982], [7.044, 1.832, 6.958], [5.823, 1.445, 17.561], [3.069, 3.063, 22.906], [10.459, 1.311, 19.058], [1.82, 6.555, 24.492], [5.924, 4.809, 24.916], [8.966, 2.81, 13.068], [3.079, 10.028, 20.642], [0.674, 4.806, 24.919], [1.821, 3.057, 24.492], [4.335, 4.796, 21.214], [8.318, 3.056, 22.906], [6.959, 1.348, 20.865], [9.367, 3.152, 19.176], [9.732, 8.305, 23.388], [7.07, 3.057, 24.493], [10.364, 9.979, 16.137], [3.068, 3.087, 20.68], [0.676, 8.306, 24.913], [4.483, 8.309, 23.388], [5.598, 10.059, 23.103], [9.314, 9.939, 19.068], [0.296, 4.598, 19.529], [8.867, 4.494, 16.515], [0.676, 1.308, 24.915], [8.318, 6.56, 22.906], [9.508, 1.28, 21.124], [1.743, 8.066, 20.779], [5.623, 4.975, 19.491], [3.117, 4.811, 24.864], [8.336, 6.41, 20.831], [0.346, 6.554, 23.103], [5.987, 8.25, 17.26], [4.294, 8.368, 21.299], [1.034, 1.632, 14.661], [8.118, 10.272, 20.833], [9.226, 8.342, 21.198], [0.348, 3.058, 23.102], [3.067, 10.056, 22.905], [6.896, 3.028, 15.399], [9.733, 4.805, 23.389], [1.888, 5.03, 20.663], [1.22, 7.686, 17.91], [5.322, 3.4, 14.339], [8.411, 9.68, 14.397], [8.368, 1.311, 24.864], [1.819, 10.056, 24.49], [0.257, 8.41, 19.504], [3.882, 1.302, 21.328], [4.009, 9.234, 18.939], [9.733, 1.308, 23.388], [5.925, 1.307, 24.918], [7.069, 6.558, 24.491], [8.003, 3.034, 20.775], [3.118, 8.307, 24.863], [3.106, 6.623, 20.862], [3.117, 1.309, 24.858], [6.685, 9.394, 19.606], [8.364, 4.808, 24.861], [4.483, 4.809, 23.389], [9.53, 4.737, 21.276], [8.368, 8.308, 24.864], [8.317, 10.059, 22.907], [7.76, 3.153, 17.264], [5.597, 3.058, 23.104], [3.068, 6.558, 22.906], [5.926, 8.31, 24.915], [7.012, 4.813, 21.07], [0.344, 10.056, 23.102], [1.26, 2.693, 19.955], [4.485, 1.307, 23.387], [7.071, 10.058, 24.493], [5.597, 6.56, 23.101], [3.149, 6.15, 16.714], [1.417, 0.495, 15.845], [7.982, 10.034, 16.891], [4.31, 6.658, 19.237], [5.484, 8.224, 18.899], [10.273, 6.142, 11.521], [4.102, 3.52, 18.966], [6.739, 9.752, 13.802], [4.086, 7.452, 13.417], [8.79, 1.465, 17.439], [8.683, 4.611, 14.294], [3.377, 1.006, 16.33], [9.822, 6.504, 19.451], [6.869, 3.454, 19.034], [6.762, 6.82, 19.599], [2.172, 5.119, 11.331], [5.651, 5.223, 17.404], [4.156, 1.932, 17.636], [1.116, 1.379, 17.485], [1.223, 10.31, 19.877], [0.223, 8.331, 14.397], [4.53, 1.939, 13.294], [6.039, 10.319, 15.284], [3.397, 1.119, 18.994], [4.742, 5.354, 14.826], [6.39, 8.054, 13.658]]}, "structure_after_r2SCAN": {"cell_angstrom": [10.5, 10.5, 30.0], "elements": "Si O Si O Si O Si Si O O O Si O Si O O O Si O O O O Si O Si O O O O Si O O O O O O Si Si Si Si Si O O O O O Si O O O O O O O O O Si O O O Si Si O O O Si O Si O O Si Si O O Hf Hf O O Hf O Hf O O O O Hf Hf O Hf O Hf O O Hf O O O O O Hf O Hf O O O O Hf O O O O Hf O O Hf O O Hf Hf O O Hf O Hf Hf O Hf O O O Hf O O O Hf O O O O O O Hf Hf O O Mo La O Mo O O Mo La O La O O O O O O Mo O O La O O O O O", "tags": "01010000111111011111110110011001001011101000011110000010000101001101001012122112212112211222111221112121111122121111221112221212122122122212122211111111111111111111111111", "positions_angstrom": [[3.743, 9.258, 7.179], [6.53, 0.825, 12.453], [0.996, 9.025, 6.338], [4.404, 1.305, 10.81], [5.669, 6.847, 7.345], [3.729, 0.395, 7.392], [1.188, 6.043, 6.018], [9.689, 3.949, 5.787], [9.954, 8.713, 11.911], [1.238, 9.843, 10.297], [6.348, 4.486, 12.911], [8.732, 1.131, 9.224], [1.489, 7.312, 9.998], [1.469, 3.872, 10.654], [6.398, 7.084, 8.77], [8.818, 7.017, 13.49], [3.995, 3.85, 16.276], [5.813, 5.02, 11.44], [0.323, 4.411, 9.666], [9.045, 10.188, 9.93], [4.896, 3.862, 10.793], [0.677, 6.868, 15.631], [3.985, 4.706, 6.14], [10.239, 0.675, 12.086], [4.316, 5.5, 16.408], [5.349, 4.508, 5.214], [6.988, 3.467, 7.047], [8.974, 2.223, 10.399], [2.091, 9.905, 14.961], [10.188, 5.199, 8.452], [9.614, 4.097, 7.414], [0.71, 2.986, 11.737], [8.946, 6.193, 8.737], [3.477, 3.138, 6.378], [1.859, 7.463, 12.677], [4.702, 2.614, 8.46], [4.844, 0.978, 12.336], [9.13, 7.299, 11.953], [4.173, 2.694, 9.987], [4.295, 1.884, 7.075], [9.774, 2.236, 11.854], [2.595, 9.152, 6.03], [4.532, 5.652, 7.39], [8.241, 4.316, 5.081], [0.747, 9.041, 7.948], [2.587, 3.015, 9.883], [1.352, 6.574, 11.439], [7.989, 7.471, 10.843], [5.001, 6.376, 11.673], [8.18, 1.117, 6.043], [0.695, 7.567, 5.671], [9.844, 1.242, 8.052], [0.072, 10.287, 5.849], [0.232, 5.026, 5.2], [1.06, 5.378, 17.836], [2.716, 5.594, 5.614], [6.854, 4.629, 5.896], [5.634, 1.477, 6.263], [7.288, 1.22, 8.454], [4.485, 10.013, 12.887], [9.772, 1.103, 6.401], [10.267, 10.01, 10.982], [5.046, 8.304, 6.842], [3.22, 8.6, 8.572], [7.097, 5.129, 10.422], [7.606, 6.448, 9.638], [6.85, 6.189, 6.406], [1.709, 8.7, 9.212], [0.929, 5.877, 7.629], [10.278, 2.436, 5.603], [1.471, 6.708, 17.015], [7.044, 1.832, 6.958], [5.701, 1.839, 17.568], [2.976, 3.427, 22.912], [10.37, 1.654, 19.055], [1.727, 6.919, 24.498], [5.83, 5.174, 24.922], [8.947, 2.872, 13.034], [2.992, 10.401, 20.641], [0.581, 5.17, 24.924], [1.728, 3.421, 24.498], [4.252, 5.16, 21.218], [8.226, 3.421, 22.912], [6.898, 1.712, 20.878], [9.278, 3.506, 19.155], [9.639, 8.669, 23.394], [6.978, 3.422, 24.498], [10.306, 10.233, 16.14], [2.98, 3.445, 20.656], [0.583, 8.67, 24.918], [4.39, 8.673, 23.394], [5.505, 10.423, 23.108], [9.231, 10.264, 19.081], [0.21, 4.948, 19.529], [8.796, 4.725, 16.472], [0.583, 1.672, 24.921], [8.224, 6.924, 22.911], [9.437, 1.648, 21.131], [1.655, 8.424, 20.813], [5.543, 5.341, 19.495], [3.024, 5.175, 24.87], [8.247, 6.772, 20.831], [0.253, 6.918, 23.108], [5.96, 8.64, 17.355], [4.211, 8.725, 21.298], [0.899, 1.928, 14.677], [8.049, 10.629, 20.847], [9.158, 8.694, 21.22], [0.255, 3.422, 23.108], [2.974, 10.421, 22.91], [6.797, 3.282, 15.404], [9.64, 5.17, 23.395], [1.8, 5.385, 20.667], [1.204, 8.027, 17.975], [5.224, 3.675, 14.363], [8.418, 9.936, 14.33], [8.275, 1.675, 24.87], [1.726, 10.42, 24.495], [0.186, 8.758, 19.526], [3.802, 1.669, 21.34], [3.896, 9.617, 18.932], [9.64, 1.672, 23.394], [5.832, 1.672, 24.923], [6.976, 6.922, 24.497], [7.928, 3.398, 20.772], [3.025, 8.672, 24.868], [3.01, 6.978, 20.864], [3.024, 1.673, 24.863], [6.554, 9.74, 19.751], [8.272, 5.173, 24.866], [4.39, 5.173, 23.395], [9.448, 5.097, 21.279], [8.275, 8.672, 24.87], [8.224, 10.423, 22.912], [7.656, 3.444, 17.274], [5.504, 3.422, 23.109], [2.975, 6.922, 22.911], [5.833, 8.674, 24.921], [6.928, 5.168, 21.086], [0.251, 10.421, 23.108], [1.166, 3.056, 19.941], [4.392, 1.672, 23.392], [6.978, 10.422, 24.499], [5.504, 6.924, 23.107], [3.086, 6.51, 16.687], [1.33, 0.792, 15.844], [7.969, 10.297, 16.828], [4.217, 7.025, 19.241], [5.378, 8.609, 18.969], [10.258, 6.184, 11.58], [3.998, 3.916, 18.952], [6.727, 10.006, 13.774], [4.144, 7.653, 13.27], [8.681, 1.758, 17.461], [8.663, 4.723, 14.24], [3.278, 1.357, 16.333], [9.721, 6.861, 19.446], [6.786, 3.82, 19.044], [6.674, 7.172, 19.622], [2.142, 5.16, 11.384], [5.576, 5.587, 17.403], [4.036, 2.309, 17.634], [1.024, 1.672, 17.487], [1.134, 10.664, 19.901], [0.202, 8.608, 14.357], [4.438, 2.208, 13.321], [6.057, 10.537, 15.294], [3.283, 1.527, 19.027], [4.709, 5.678, 14.814], [6.417, 8.305, 13.554]]}, "run_times": ["melt and quench of 2 cells with the learned potential PET-MAD, 64 runs (170 atoms): 2,538 to 6,444 s each on 4 vCPUs (AMD EPYC, Intel Xeon).", "r²SCAN relaxation, 128 runs (170 atoms): 143 to 1,009 s each on 16 vCPUs (AMD EPYC, Intel Xeon).", "HSE06 single point, 4 runs (170 atoms): 505 to 1,265 s each on 16 vCPUs (AMD EPYC, Intel Xeon)."]}